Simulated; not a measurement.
{"formula": "ScTi3", "space_group": "Pmm2", "property": "a calculation that gave no result", "of": {"calculation": "magnetocrystalline anisotropy", "settings": {"functional": "r2SCAN", "self-consistent": false}}, "method": {"name": "magnetocrystalline anisotropy, for the crystal as relaxed in r²SCAN", "program": "dft"}, "caution": "The crystal's structure or ground state is in some doubt; see the notes after the results.", "structure": {"cell": {"a": 3.021, "b": 4.735, "c": 5.28}, "sites": [["Sc", "1a", 0, 0, 0], ["Ti", "1b", 0, 0.5, 0.3402], ["Ti", "1c", 0.5, 0, 0.4984], ["Ti", "1d", 0.5, 0.5, 0.811]], "relaxed_in": "r²SCAN", "starting_structure": "a calculated one from the Alexandria database"}, "ground_state": {"method": "r²SCAN", "program": "dft", "energy_above_hull_meV_per_atom": 78, "magnetic_order": "antiferromagnetic"}, "notes_on_the_results": {"notes": ["The anisotropy is not settled, since the spins' response to spin–orbit coupling comes out unstable. An unstable response may be the method's fault, or the calculated collinear order may be no minimum.", "The remaining notes are on the crystal's structure and ground state.", "DFT often gives a metal weak moments that the real one lacks, so this one's may not be real."]}, "run_times": {"this_calculation": ["r²SCAN single point with force-theorem magnetic anisotropy, stopped by an error, 3 runs (8 atoms, 256 k-points, spin-polarised): 1.8 to 3.1 min each on 16 vCPUs (Intel Xeon), summing to 7.4 min."]}}